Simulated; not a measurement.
{"formula": "Ni8Ga2Sb", "space_group": "C2/m", "property": "Mössbauer parameters", "of": {"nucleus": "121Sb"}, "method": {"name": "r²SCAN", "program": "dft", "known_error": "In our tests its isomer shifts missed 16 measured ones by 0.5 mm/s on average, and its quadrupole couplings missed 83 measured ones of various elements, three of them Sb's, by 10% in the median."}, "notes": ["The parameters are for atoms at rest. Velocities are for the γ ray of 37.13 keV. The coupling is eQVzz, for the ground level's tabulated quadrupole moment Q of −543 mb (Stone, IAEA, INDC(NDS)-0833, 2021).", "The isomer shift is against InSb, from the density at the nucleus by a straight line that is fitted to the measured shifts of 16 sites. In our tests that line put InSb itself at +0.47 mm/s, and not at zero. How well it ranks similar crystals hasn't been tested.", "Spin–orbit coupling is left out, which can move the gradients at and beside Sb. In our tests it moved some heavy elements' by next to nothing, and Bi's in Bi₂Se₃ by over half."], "structure": {"cell": {"a": 12.848, "b": 3.679, "c": 5.705, "beta": 106.53}, "sites": [["Ni", "4i", 0.0934, 0, 0.4671], ["Ni", "4i", 0.1817, 0, 0.9175], ["Ni", "4i", 0.3525, 0, 0.7948], ["Ni", "4i", 0.4587, 0, 0.2804], ["Ga", "4i", 0.2813, 0, 0.3451], ["Sb", "2a", 0, 0, 0]], "relaxed_in": "r²SCAN", "starting_structure": "a calculated one from the Alexandria database"}, "values": {"sites": {"Sb": {"isomer_shift_mm_per_s": 3.34, "quadrupole_coupling_mm_per_s": 2.79, "Vzz_1e21_V_per_m2": -6.36, "asymmetry": 0.13, "Vzz_axis": "at 18° to its shortest bond (to Ni)"}}}, "ground_state": {"method": "r²SCAN", "program": "dft", "energy_above_hull_meV_per_atom": 70, "magnetic_order": "none"}, "notes_on_the_results": {"notes": ["By Löwdin's projections, Sb's valence shell holds 1.57 s and 3.63 p electrons, of which the p orbital along the axis of Vzz holds 1.23 electrons, and the two across it 1.20 each on average. These counts move charge from anions to cations, so they compare only between sites with like neighbours, and to about 0.03 electron. In our tests an imbalance of under 0.2 electron followed the gradient poorly. In a few test crystals an s electron was worth about −19 mm/s of shift, and a p electron +1."]}, "run_times": {"this_property": ["r²SCAN single point with electric field gradients, 2 runs (11 atoms): 33 s (1,617 k-points) and 44 s (800 k-points) on 16 vCPUs.", "r²SCAN single point (11 atoms, 800 k-points): 21 s on 16 vCPUs (AMD EPYC).", "Together these used 26 vCPU-minutes."]}}